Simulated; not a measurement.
{"formula": "Cs2La2CeSe6", "space_group": "C2/m", "property": "spin–orbit splittings at the band edges", "method": {"name": "r²SCAN with spin–orbit coupling", "program": "our DFT code", "known_error": "In our tests on 11 semiconductors with no atom heavier than tellurium, r²SCAN's split-off energies were typically 5% under the measured ones (in Carrier and Wei, arXiv:cond-mat/0403409), while its gaps are usually too narrow, and its spin splittings have had only one test against measurement (Sakano et al., arXiv:1205.3005)."}, "notes": ["The bands, and so the gap, were made self-consistent with spin–orbit coupling, with no atom moved.", "The crystal has an inversion, which with time reversal keeps every level twofold, so no band's spins are split.", "Coordinates of k are in the reciprocal axes of the conventional cell.", "The remaining notes are on the crystal's structure and ground state.", "r²SCAN leaves the 4f electron of trivalent Ce at the Fermi level, which can make an insulator a metal. A partly filled 4f shell has several states in r²SCAN, and a calculation can end in one that is up to 0.1 eV per atom above the lowest.", "The gap in r²SCAN+rVV10 is typically 20 to 30% too narrow, by our tests."], "caution": "The crystal's structure or ground state is in some doubt; see the notes after the results.", "values": {"r²SCAN_gap_without_the_coupling_eV": 1.2, "r²SCAN_gap_with_the_coupling_eV": 1.13, "valence_top_at": "zone-boundary point k = (0, 1, 0)", "conduction_bottom_at": "Γ", "valence_spin_splitting_meV": 0, "valence_spin_splitting_coefficient_α_eV_Å": 0, "conduction_spin_splitting_meV": 0, "conduction_spin_splitting_coefficient_α_eV_Å": 0}, "structure": {"cell": {"a": 7.567, "b": 13.026, "c": 8.796, "beta": 106.97}, "sites": [["Cs", "4g", 0, 0.1704, 0], ["La", "4h", 0, 0.3339, 0.5], ["Ce", "2c", 0, 0, 0.5], ["Se", "4i", 0.2533, 0, 0.3136], ["Se", "8j", 0.2228, 0.16, 0.6865]], "relaxed_in": "r²SCAN+rVV10", "starting_structure": "a calculated one from the Alexandria database"}, "ground_state": {"method": "r²SCAN+rVV10", "program": "our DFT code", "energy_above_hull_meV_per_atom": 49, "magnetic_order": "none"}, "repeats": [{"of": "a study of the band edges with spin–orbit coupling", "report": ["VASP calculated the crystal again in r²SCAN with spin–orbit coupling, self-consistently and with no atom moved. VASP's levels were taken at the k-points of our DFT code's edges. The bands without the coupling are our DFT code's.", "Band gap with the coupling: 1.10 eV, indirect, from the zone-boundary point k = (0, 1, 0) to Γ. At the valence edge's k-point the direct gap is only 6.9 meV wider. Here k is in the reciprocal axes of the conventional cell.", "Without the coupling, the conduction edge at the zone-boundary point k = (0.5, 0.5, −0.5) has three levels within 201 meV. With it, the second pair of levels there lies 164 meV higher than the first, and the third 249 meV higher. The closest fit to one threefold level has a split-off energy of 107 meV. That doesn't count as a value, since they may be unrelated f levels of Ce or La.", "Without the coupling, the valence edge isn't a threefold level that lies clear of the other bands, so it gets no split-off energy.", "The crystal has an inversion, which with time reversal keeps every level twofold, so no band's spins are split."]}], "notes_on_the_results": {"notes": ["Without the coupling, neither edge is a threefold level that lies clear of the other bands, so no split-off energy is given.", "The remaining notes are on the crystal's structure and ground state.", "Its Ce comes out tetravalent, with no moment, which is doubtful in a compound without N, O, F or Cl: in our tests Ce was trivalent in all 30 such compounds that had a gap and a measured structure, though most of their formulas ask for that. So the real crystal, if it exists, may have moments on Ce, and then a narrower gap or none, whatever the method's usual error."]}, "run_times": {"this_property": ["Our DFT code, r²SCAN single point, 2 runs (11 atoms): 19 s (3×3×3 k-mesh) and 21 s (100 k-points) on 4 vCPUs (Intel Xeon).", "Our DFT code, r²SCAN single point with band energies (11 atoms, 3×3×3 k-mesh, bands at 78 k-points): 19 s on 16 vCPUs (Intel Xeon).", "Our DFT code, r²SCAN single point with band energies (11 atoms, 3×3×3 k-mesh, bands at 32 k-points): 53 s on 4 vCPUs (Intel Xeon).", "Our DFT code, r²SCAN+SOC single point with band energies (11 atoms, 3×3×3 k-mesh, with a search for the band edges over many further k-points): 22 s on 16 vCPUs (Intel Xeon).", "Together these used 17 vCPU-minutes."]}}